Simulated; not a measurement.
{"formula": "CuAs2", "space_group": "P2_1/c", "property": "band gap under pressure", "method": {"name": "r²SCAN, from cells of slightly less and more volume with the shape and atoms relaxed, at 0 K", "program": "dft", "known_error": "In our tests of r²SCAN on nine mostly stiff crystals without moments, the gap's dE/d ln V was on average 1.0 eV from the measured one and its dE/dP 7 meV per GPa, though a soft crystal's error per GPa can be many times that."}, "caution": "Some of these results are doubtful; see the notes after them.", "values": {"gap_slope_with_pressure_meV_per_GPa": 13.0, "gap_slope_with_log_volume_eV": -0.98, "least_direct_gap_slope_with_log_volume_eV": 0.15, "hydrostatic_bulk_modulus_GPa": 75.8}, "structure": {"cell": {"a": 6.069, "b": 5.156, "c": 8.036, "beta": 112.06}, "sites": [["Cu", "4e", 0.1483, 0.0146, 0.431], ["As", "4e", 0.2237, 0.7162, 0.6983], ["As", "4e", 0.4013, 0.1325, 0.077]], "relaxed_in": "r²SCAN", "starting_structure": "a calculated one from the Alexandria database"}, "ground_state": {"method": "r²SCAN", "program": "dft", "energy_above_hull_meV_per_atom": 4, "band_gap_eV": 0.63, "magnetic_order": "none"}, "notes_on_the_results": {"notes": ["With 2% less and more volume (steps of 0.02 in ln V), and the shape and atoms relaxed, the pressure changes by +1.59 and −1.44 GPa, which is a bulk modulus of 75.8 GPa. Each 1% of volume changes a by 0.29%, b by 0.31% and c by 0.35%, and the angles too.", "The r²SCAN gap changes by +22 meV when squeezed and by −18 meV when stretched, so dE/d ln V is −0.98 eV and dE/dP is 13.0 meV per GPa.", "The least direct gap changes by −3 meV when squeezed and by +3 meV when stretched, so its dE/d ln V is 0.15 eV and its dE/dP is −1.9 meV per GPa.", "A slope of under 1 eV in the volume is within the method's error, so even its sign is unsure.", "The remaining notes are on the crystal's structure and ground state.", "At its size, the gap in r²SCAN is typically 20 to 40% too narrow, by our tests, and can be under half the real one."]}, "run_times": {"this_property": ["r²SCAN relaxation in a fixed cell, 7 runs (12 atoms, 160 k-points): from 14 s (3 steps) to 31 s (4 steps) on 16 vCPUs (AMD EPYC), summing to 2.5 min.", "r²SCAN single point with band energies (12 atoms, 100 k-points, bands at 47 k-points): 25 s on 4 vCPUs (AMD EPYC).", "r²SCAN single point with band energies, 2 runs (12 atoms, 100 k-points, bands at 62 k-points): 8 to 11 s each on 16 vCPUs (AMD EPYC).", "Together these used 46 vCPU-minutes."]}}